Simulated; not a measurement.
{"formula": "YCuSnSe3", "space_group": "P2_1/m", "property": "Mössbauer parameters", "of": {"nucleus": "119Sn"}, "method": {"name": "r²SCAN", "program": "dft", "known_error": "In our tests its isomer shifts missed 27 measured ones by 0.12 mm/s on average, and its splittings were typically a quarter off, and too large for tin(II)."}, "notes": ["The parameters are for atoms at rest. Velocities are for the γ ray of 23.87 keV. The splitting has the sign of eQVzz, for the excited level's tabulated quadrupole moment Q of −132 mb (Stone, IAEA, INDC(NDS)-0833, 2021).", "The isomer shift is against CaSnO₃ or SnO₂, from the density at the nucleus by a straight line that is fitted to the measured shifts of 27 sites. How well it ranks similar crystals hasn't been tested.", "Spin–orbit coupling is left out, which can move the gradients at and beside Sn. In our tests it moved some heavy elements' by next to nothing, and Bi's in Bi₂Se₃ by over half.", "Where the asymmetry is near 1, the signs and Vzz's axis say little.", "The remaining notes are on the crystal's structure and ground state.", "r²SCAN puts Cu's and Ag's filled d levels too high, so such a compound's gap is typically 0.6 to 1.1 eV too narrow, and can close."], "caution": "The crystal's structure or ground state is in some doubt; see the notes after the results.", "values": {"sites": {"Sn": {"isomer_shift_mm_per_s": 3.98, "quadrupole_splitting_mm_per_s": -0.27, "Vzz_1e21_V_per_m2": 2.9, "asymmetry": 0.91, "Vzz_axis": "at 45° to its shortest bond (to Se)"}}}, "structure": {"cell": {"a": 8.479, "b": 4.022, "c": 8.912, "beta": 103.37}, "sites": [["Y", "2e", 0.1727, 0.25, 0.1702], ["Cu", "2e", 0.578, 0.25, 0.5773], ["Sn", "2e", 0.684, 0.25, 0.2372], ["Se", "2e", 0.0693, 0.25, 0.8363], ["Se", "2e", 0.2763, 0.25, 0.4945], ["Se", "2e", 0.5992, 0.25, 0.8618]], "relaxed_in": "r²SCAN", "starting_structure": "a calculated one from the Open Quantum Materials Database"}, "ground_state": {"method": "r²SCAN", "program": "dft", "energy_above_hull_meV_per_atom": 57, "magnetic_order": "none"}, "notes_on_the_results": {"notes": ["By Löwdin's projections, Sn's valence shell holds 1.94 s and 1.56 p electrons, of which the p orbital along the axis of Vzz holds 0.50 electrons, and the two across it 0.53 each on average. These counts move charge from anions to cations, so they compare only between sites with like neighbours, and to about 0.03 electron. In our tests an imbalance of under 0.2 electron followed the gradient poorly. In a few test crystals an s electron was worth about +3.6 mm/s of shift, and a p electron −0.4.", "The remaining notes are on the crystal's structure and ground state.", "The crystal's relaxation moved far from the starting structure."]}, "run_times": {"this_property": ["r²SCAN single point with electric field gradients (12 atoms, 144 k-points): 55 s on 4 vCPUs (Intel Xeon).", "r²SCAN single point (12 atoms, 144 k-points): 74 s on 4 vCPUs (Intel Xeon).", "Together these used 8.6 vCPU-minutes."]}}